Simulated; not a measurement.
{"formula": "Nb2RhSi2", "space_group": "P4/mbm", "property": "plasma frequency and Fermi velocity", "method": {"name": "r²SCAN", "program": "The DFT code and BoltzTraP2 26.3.1", "known_error": "In our tests on 28 metals, its plasma frequencies missed the measured ones by 13% in the median and were mostly too high, most of all in the magnets Fe and FeSn, at 1.7 and 2.6 times the measured."}, "notes": ["BoltzTraP2 interpolated the bands from 150 irreducible k-points. The sums over the Fermi surface are at 300 K, without spin–orbit coupling. The plasma frequency is Drude's, unscreened. All electrons are taken to have one mean free path λ, which isn't calculated. Correlations that make electrons heavier are left out."], "values": {"plasma_frequency_eV": 2.91, "rms_fermi_velocity_1e5_m_per_s": 2.74, "resistivity_times_mean_free_path_1e-16_ohm_m2": 18.1, "lowest_plasma_frequency_eV": 2.87, "highest_plasma_frequency_eV": 3.0, "resistivity_times_mean_free_path_along_best_axis_1e-16_ohm_m2": 15.4, "resistivity_times_mean_free_path_along_worst_axis_1e-16_ohm_m2": 19.9}, "structure": {"cell": {"a": 6.279, "c": 3.782}, "sites": [["Nb", "4g", 0.1703, 0.6703, 0], ["Rh", "2b", 0, 0, 0.5], ["Si", "4h", 0.3671, 0.8671, 0.5]], "relaxed_in": "r²SCAN", "starting_structure": "a calculated one from the Alexandria database"}, "ground_state": {"method": "r²SCAN", "program": "dft", "energy_above_hull_meV_per_atom": 94, "magnetic_order": "none"}, "notes_on_the_results": {"notes": ["The plasma frequency is 2.87 eV in the ab plane and 3.00 along c, with a root mean square of 2.91. On their own k-mesh, these sums have 0.64 states per eV and atom at the Fermi level.", "The resistivity times λ is 19.9 × 10⁻¹⁶ Ω m² in the ab plane and 15.4 along c, with a harmonic mean of 18.1."]}, "run_times": {"this_property": ["r²SCAN single point with band energies (10 atoms, 300 k-points, bands at 64 k-points): 18 s on 4 vCPUs (Intel Xeon).", "r²SCAN single point with band energies, 2 runs (10 atoms, 300 k-points): 9 s (bands at 150 k-points) and 12 s (bands at 320 k-points) on 16 vCPUs (Intel Xeon).", "BoltzTraP2, band interpolation and Boltzmann transport, 2 runs (10 atoms, 6 bands): 4 s (64 irreducible k-points) and 4 s (150 irreducible k-points) on 4 vCPUs (AMD EPYC).", "Together these used 7.3 vCPU-minutes."]}}